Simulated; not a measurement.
{"material": "amorphous C₅₆H₂₈Si₁₁O₅ at 1.690 g/cm³", "family": "covalent amorphous films", "design": {"base": "C", "second": "O", "second_percent": 5, "third": "H", "third_percent": 28, "fourth": "Si", "fourth_percent": 11, "packing": 65}, "nominal_atomic_percent": {"C": 56.0, "H": 28.0, "O": 5.0, "Si": 11.0}, "method": "One cell of this glass, which learned potentials quenched from the melt and DFT then relaxed. One cell's values scatter about the glass's. Springs hindered gas molecules from forming while it was hot, and O from bonding to C or H. The density is an input. So fast a quench leaves far more dangling bonds than a real film has, and the composition may really crystallise or unmix. VASP then calculated the cells in r²SCAN+rVV10 at one k-point, without spin. A cell counts as relaxed if no force is over 0.15 eV/Å. A learned potential proposes how the ions follow a strain or a field, and directions in which it slides are pinned. That can leave one cell's modulus a fifth too high. The moduli are Voigt's averages, an upper bound. Neighbours are counted within 0.4 Å of the sum of their covalent radii but not across four-membered rings, and their means are over the atoms other than hydrogen. The mean bond length averages each kind of bond's median, and leaves out bonds to hydrogen. The formation energy is from the elements' crystals and molecules, whose runs had their own cutoff and k-meshes, with no correction. The electrons' responses are plain r²SCAN's. The spectrum is of independent electrons on a finer mesh, with the empty bands raised by HSE06's shift. The index is at 633 nm, from ε∞ in a finite field, with that spectrum's dispersion. A defect's absorption can pull a cell's index below √ε∞.", "check_against_measurements": {"summary": "Against measurements on deposited films, at their measured densities, this method's mean error, and its root-mean-square error in a change, were: Young's modulus 15% high and 31% (9 cases, and 4 with no value); index 31% high and 76% (10 cases, and 7 with no value); dielectric constant κ 4% low and 23% (13 cases, and 1 with no value). Over amorphous materials of all sorts, they were 1% high and 2% for 50 bond lengths, and 1% high and 13% for 53 coordination numbers. The index did no better than predicting no change. No formation energy or thermal conductivity was compared.", "properties": {"Young's modulus": {"bar": "missed, with an error in a change of 31%, against a bar of 22% and 143% for predicting no change", "least_change_taken_as_resolved": "37%"}, "dielectric constant κ": {"bar": "missed, with an error in a change of 23%, against a bar of 15% and 40% for predicting no change", "least_change_taken_as_resolved": "27%"}, "mean bond length": {"bar": "missed, with an error in a change of 2.7% among films, against a bar of 2% and 22% for predicting no change", "least_change_taken_as_resolved": "4%"}, "mean coordination number": {"bar": "missed, with an error in a change of 13% (15% among films), against a bar of 10% and 69% for predicting no change", "least_change_taken_as_resolved": "17%"}}, "failed": {"refractive index": "an error in a change of 76%, against a bar of 3.5% and 18% for predicting no change"}}, "atoms_in_the_cell": {"C": 68, "H": 34, "O": 6, "Si": 13}, "density_g_per_cm3": 1.69, "youngs_modulus_gpa": 78.731, "mean_coordination": 3.264, "mean_bond_length_angstrom": 1.595, "formation_energy_ev_per_atom": 0.029, "pressure_gpa": -1.357, "bulk_modulus_gpa": 52.234, "shear_modulus_gpa": 31.523, "hse06_gap_between_levels_at_gamma_ev": 0.451, "failures": ["It gave no response to a field. Its Born charges missed their sum rule by over 0.1 e an atom, as a stalled run's can, and it is left out."], "structure_from_the_learned_potential": {"cubic_cell_side_angstrom": 10.884, "positions_angstrom": {"C": [[4.287, 5.921, 2.269], [6.724, 6.47, 3.517], [10.2, 4.607, 1.221], [6.47, 4.514, 9.494], [4.194, 8.095, 9.999], [4.477, 7.693, 0.465], [3.908, 7.043, 9.087], [2.583, 3.143, 0.312], [0.183, 2.024, 6.982], [9.9, 4.199, 7.351], [10.844, 0.201, 5.416], [4.133, 9.477, 9.628], [4.369, 10.12, 1.066], [0.138, 6.361, 6.913], [9.168, 2.295, 3.872], [0.428, 8.731, 6.201], [7.541, 7.147, 2.598], [8.483, 7.698, 2.022], [7.862, 4.728, 6.45], [0.066, 4.611, 3.626], [4.215, 10.558, 10.656], [0.995, 1.704, 9.24], [8.045, 10.877, 3.247], [8.462, 3.005, 1.434], [8.626, 3.684, 6.935], [8.735, 4.178, 10.16], [4.305, 6.309, 0.806], [0.422, 10.64, 7.744], [9.89, 5.577, 7.279], [0.48, 1.112, 7.992], [10.799, 8.532, 1.64], [10.833, 5.734, 0.799], [0.087, 3.774, 4.745], [0.926, 4.182, 5.927], [8.536, 6.045, 6.797], [8.269, 1.157, 4.238], [7.003, 4.926, 5.356], [1.316, 6.4, 4.787], [3.18, 1.881, 0.33], [2.344, 4.195, 10.132], [10.865, 10.66, 4.003], [3.169, 9.175, 5.967], [10.819, 7.783, 7.023], [0.891, 9.667, 1.516], [8.667, 9.645, 0.696], [7.464, 3.666, 9.835], [8.463, 6.827, 5.456], [9.236, 3.813, 0.48], [3.661, 7.385, 7.757], [9.086, 10.533, 10.606], [0.203, 10.161, 6.451], [10.253, 2.57, 4.761], [5.324, 5.886, 3.436], [7.205, 2.527, 1.105], [10.692, 1.57, 5.731], [10.16, 4.126, 2.567], [7.033, 2.321, 10.441], [5.124, 4.083, 9.881], [0.941, 5.693, 5.984], [0.795, 5.875, 3.592], [0.354, 3.515, 7.239], [3.855, 9.737, 8.292], [3.633, 8.732, 7.338], [4.063, 1.142, 10.369], [4.519, 8.731, 1.492], [9.392, 8.628, 1.421], [7.317, 6.156, 4.761], [9.178, 3.107, 2.712]], "H": [[10.073, 10.386, 10.17], [3.43, 6.609, 7.034], [3.739, 10.773, 8.001], [2.405, 9.919, 6.286], [6.686, 5.511, 9.137], [1.606, 1.009, 9.8], [8.408, 2.642, 6.781], [10.687, 6.066, 10.657], [0.416, 10.61, 1.233], [0.679, 9.936, 8.529], [3.654, 5.038, 2.384], [9.13, 5.034, 9.633], [9.383, 6.68, 4.883], [4.806, 6.332, 4.299], [7.956, 6.591, 7.554], [8.288, 9.887, 3.612], [8.89, 1.428, 8.586], [10.119, 8.078, 7.806], [5.209, 8.589, 2.328], [8.517, 0.792, 5.23], [1.95, 3.836, 5.76], [4.552, 2.606, 1.918], [2.032, 3.351, 1.224], [10.59, 0.588, 3.334], [5.201, 3.917, 0.099], [0.198, 2.056, 9.912], [4.43, 10.861, 1.848], [8.329, 7.901, 5.572], [7.611, 9.667, 0.942], [8.472, 0.193, 2.278], [1.7, 9.475, 0.802], [10.162, 9.844, 3.822], [1.482, 4.759, 10.498], [2.837, 1.315, 1.195]], "O": [[4.716, 3.376, 5.462], [3.718, 1.049, 5.994], [5.409, 2.047, 7.845], [5.471, 10.636, 4.595], [2.918, 10.754, 3.705], [3.071, 3.069, 7.575]], "Si": [[6.46, 0.716, 3.687], [3.075, 7.387, 2.028], [4.268, 2.403, 6.699], [3.832, 5.387, 10.066], [5.712, 4.118, 4.322], [5.247, 2.242, 9.506], [1.782, 3.262, 8.577], [3.897, 10.626, 5.031], [1.534, 9.872, 3.345], [5.901, 2.535, 2.489], [0.717, 6.876, 1.993], [1.751, 8.226, 4.992], [8.313, 1.083, 9.889]]}}, "structure_relaxed_by_dft": {"cubic_cell_side_angstrom": 10.884, "positions_angstrom": {"C": [[4.307, 5.891, 2.275], [6.769, 6.447, 3.474], [10.166, 4.611, 1.212], [6.459, 4.51, 9.531], [4.151, 8.125, 10.031], [4.451, 7.722, 0.51], [3.876, 7.068, 9.118], [2.514, 3.161, 0.333], [0.185, 2.022, 6.989], [9.925, 4.2, 7.38], [10.852, 0.2, 5.423], [4.098, 9.503, 9.66], [4.451, 10.144, 1.085], [0.166, 6.353, 6.901], [9.16, 2.288, 3.873], [0.435, 8.738, 6.189], [7.565, 7.131, 2.557], [8.531, 7.68, 1.996], [7.902, 4.725, 6.448], [0.043, 4.627, 3.621], [4.204, 10.587, 10.676], [0.968, 1.717, 9.26], [8.038, 10.867, 3.22], [8.459, 2.975, 1.433], [8.654, 3.68, 6.954], [8.711, 4.167, 10.164], [4.291, 6.322, 0.826], [0.434, 10.639, 7.76], [9.919, 5.576, 7.304], [0.472, 1.117, 8.009], [10.823, 8.534, 1.613], [10.784, 5.741, 0.781], [0.084, 3.77, 4.731], [0.927, 4.168, 5.919], [8.583, 6.042, 6.766], [8.258, 1.153, 4.228], [7.047, 4.897, 5.336], [1.348, 6.398, 4.773], [3.136, 1.926, 0.379], [2.301, 4.235, 10.129], [10.857, 10.649, 4.01], [3.168, 9.181, 5.971], [10.849, 7.787, 7.018], [0.938, 9.679, 1.541], [8.678, 9.614, 0.633], [7.439, 3.633, 9.838], [8.539, 6.785, 5.391], [9.236, 3.785, 0.469], [3.633, 7.404, 7.783], [9.117, 10.546, 10.611], [0.224, 10.164, 6.46], [10.251, 2.562, 4.755], [5.336, 5.887, 3.451], [7.199, 2.495, 1.12], [10.693, 1.567, 5.733], [10.134, 4.143, 2.569], [7.007, 2.291, 10.445], [5.098, 4.106, 9.913], [0.977, 5.684, 5.981], [0.814, 5.881, 3.575], [0.367, 3.508, 7.236], [3.82, 9.762, 8.311], [3.613, 8.753, 7.359], [4.014, 1.168, 10.386], [4.607, 8.772, 1.492], [9.421, 8.603, 1.385], [7.405, 6.091, 4.692], [9.165, 3.1, 2.714]], "H": [[10.144, 10.464, 10.248], [3.408, 6.625, 7.056], [3.704, 10.797, 8.015], [2.377, 9.91, 6.272], [6.686, 5.489, 9.114], [1.581, 1.029, 9.832], [8.414, 2.631, 6.844], [10.655, 6.056, 10.629], [0.482, 10.638, 1.262], [0.701, 9.935, 8.545], [3.724, 4.966, 2.339], [9.06, 5.065, 9.665], [9.476, 6.639, 4.843], [4.831, 6.408, 4.28], [7.99, 6.619, 7.493], [8.257, 9.876, 3.605], [8.703, 1.293, 8.46], [10.172, 8.077, 7.826], [5.203, 8.591, 2.386], [8.483, 0.772, 5.222], [1.95, 3.8, 5.768], [4.54, 2.572, 1.943], [1.903, 3.367, 1.213], [10.579, 0.577, 3.338], [5.147, 3.928, 0.126], [0.163, 2.089, 9.92], [4.57, 0.008, 1.86], [8.377, 7.864, 5.469], [7.611, 9.596, 0.852], [8.461, 0.176, 2.246], [1.744, 9.487, 0.817], [10.16, 9.828, 3.825], [1.407, 4.787, 10.448], [2.841, 1.373, 1.278]], "O": [[4.723, 3.406, 5.477], [3.76, 1.058, 6.005], [5.42, 2.084, 7.859], [5.464, 10.614, 4.559], [2.905, 10.798, 3.732], [3.065, 3.08, 7.565]], "Si": [[6.46, 0.706, 3.681], [3.033, 7.312, 2.066], [4.279, 2.423, 6.714], [3.788, 5.401, 10.086], [5.728, 4.118, 4.331], [5.203, 2.245, 9.527], [1.778, 3.274, 8.587], [3.9, 10.633, 5.039], [1.545, 9.897, 3.344], [5.906, 2.548, 2.497], [0.677, 6.867, 1.969], [1.776, 8.229, 4.974], [8.264, 1.054, 9.845]]}}, "run_times": ["melt and quenches on learned NEPs in LAMMPS, and an anneal on PET-MAD-S 1.6, 6 runs (120 to 123 atoms): 3,406 to 7,183 s each on 4 vCPUs (AMD EPYC, Intel Xeon).", "r²SCAN+rVV10 relaxation in VASP, 5 runs (120 to 123 atoms): 306 to 1,178 s each on 16 vCPUs (AMD EPYC, Intel Xeon).", "r²SCAN response to a field in VASP, 4 runs (121 to 123 atoms): 1,753 to 2,627 s each on 16 vCPUs (AMD EPYC).", "a step, with no result, 4 runs: 9,788 to 16,373 s each on 16 vCPUs (AMD EPYC).", "r²SCAN+rVV10 elastic constants in VASP, 5 runs (120 to 123 atoms): 769 to 1,408 s each on 16 vCPUs (AMD EPYC, Intel Xeon).", "HSE06 levels in VASP, 4 runs (121 to 123 atoms): 82 to 134 s each on 16 vCPUs (AMD EPYC, Intel Xeon).", "r²SCAN optical spectrum in VASP, 4 runs (121 to 123 atoms): 475 to 748 s each on 16 vCPUs (AMD EPYC, Intel Xeon).", "r²SCAN+rVV10 force constants in VASP, with no result: 473 s on 16 vCPUs (Intel Xeon).", "r²SCAN+rVV10 force constants in VASP (123 atoms): 796 s on 16 vCPUs (AMD EPYC)."]}